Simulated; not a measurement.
{"formula": "Pd3In", "space_group": "I4/mmm", "property": "surface energy and work function", "of": {"face": "(1 1 2)", "termination": "Pd3In, with Pd3In at 2.30 Å beneath it as cut"}, "method": {"name": "r²SCAN on a slab", "program": "dft", "known_error": "In our r²SCAN tests, work functions were 0.2 eV too low on average and up to 0.7 (37 faces of 16 crystals), and five elements' mean surface energies within 21% of measurement; compounds' are untested."}, "notes": ["The surface stress is rough: in our test on one face of a metal, it went from 0.8 to 1.9 N/m with the mesh and the thickness.", "The cut breaks 21.6 Pd–In (2.79 to 2.91 Å) and 21.6 Pd–Pd (2.79 to 2.91 Å) bonds per nm², for the two new faces together.", "The slab is bare and stoichiometric. A learned potential (PET-OMat) chose its cut and starting positions, from which r²SCAN relaxed it. A reconstruction may have been missed, and no other thickness was tried."], "caution": "The crystal's structure or ground state is in some doubt; see the notes after the results.", "structure": {"cell": {"a": 4.122, "c": 7.527}, "sites": [["Pd", "2a", 0, 0, 0], ["Pd", "4d", 0, 0.5, 0.25], ["In", "2b", 0, 0, 0.5]], "relaxed_in": "r²SCAN", "starting_structure": "a calculated one from the Materials Project", "slab": {"atoms": 28, "thickness_A": 16.1, "surface_cell": {"a": 4.76, "b": 5.83, "gamma": 90.0}}}, "values": {"surface_energy_J_per_m2": 1.3, "work_function_eV": 4.76, "tensile_surface_stress_averaged_over_directions_N_per_m": 2.1, "outer_atoms_move_out_from_slab_middle_A": {"In": -0.01, "Pd": -0.04}}, "ground_state": {"method": "r²SCAN", "program": "dft", "energy_above_hull_meV_per_atom": 6, "magnetic_order": "none"}, "notes_on_the_results": {"notes": ["The remaining notes are on the crystal's structure and ground state.", "The crystal lies 6 meV per atom above another structure of this formula, one from the Materials Project in space group I4/mmm too but with its atoms arranged differently."]}, "run_times": {"this_property": ["The learned potential PET-OMat, first guess at the structure, which DFT may not use (4 atoms): 6 s on 4 vCPUs (AMD EPYC).", "The learned potential PET-OMat, screening and relaxations of candidate slabs, 3 runs (at most 112 atoms): from 23 s (1 face) to 70 s (13 faces) on 16 vCPUs, summing to 2.2 min.", "r²SCAN relaxation in a fixed cell, 4 runs (cell with vacuum): from 44 s (16 atoms, 81 k-points, 4 steps) to 3.7 min (32 atoms, 40 k-points, 3 steps) on 16 vCPUs, summing to 8.1 min.", "r²SCAN single point, 4 runs: from 34 s (8 atoms, 1,728 k-points) to 2.1 min (32 atoms, 96 k-points, cell with vacuum) on 16 vCPUs, summing to 4.3 min.", "r²SCAN single point, 4 runs: from 57 s (4 atoms, 3,528 k-points) to 96 s (16 atoms, 196 k-points, cell with vacuum) on 4 vCPUs (Intel Xeon), summing to 5.1 min.", "Together these used 4.2 vCPU-hours.", "These runs were for 4 cuts of its faces together."]}}